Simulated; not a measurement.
{"formula": "CrTa2Te6", "space_group": "C2/m", "property": "magnetic ground state among collinear orders", "method": {"name": "r²SCAN+rVV10", "program": "dft", "known_error": "On metals of V to Ni other than oxides and halides in our tests, it told rightly whether a magnet has a net moment or is an antiferromagnet in 82 of 96, made strong magnets' net moments 14% too large on average, and gave moments to 13 of 22 that have no magnetic order. Its competing phases and elements may have used any of our builds. Put on one zero, their energies agreed within 0.13 meV per atom in nine of ten, but about one magnetic run in fifty ended in another state."}, "notes": ["The moments are spins alone, and a site's is that within a sphere whose radius is about 0.4 of its atom's shortest bond.", "A label such as Ta1 counts that element's sites, in the structure's order.", "The values with spin–orbit coupling rest on a further run, with no atom moved and the spins started along c. All the others leave it out.", "Plain r²SCAN's moments in the antiferromagnetic metals that we tested were about right where the measured ones are large, but 1 to 2 μB too high where those are about 2 μB or less. Plain r²SCAN also gives moments, small or large, to many metals that have no magnetic order."], "caution": "Some of these results are doubtful; see the notes after them.", "values": {"magnetic_order": "antiferromagnetic", "kind_of_order_is_decided_in_this_method": false, "net_moment_μB_per_formula_unit": 0.0, "site_moments_μB": {"Cr": [3.0, -3.0], "Ta1": [0.17, -0.17], "Te1": [0.04, -0.04], "Te2": [0.07, -0.07], "Te5": [0.07, -0.07], "Te6": [0.1, -0.1]}, "with_spin_orbit": {"sizes_of_spin_moments_μB": {"Cr": 3.01}}, "without_it_on_the_same_k_points": {"sizes_of_spin_moments_μB": {"Cr": 3.0}}, "list_of_orders": [{"order": "parallel spins (0.4 μB on Ta)", "energy_meV_per_magnetic_atom": 0}, {"order": "spins opposed in none of the Cr–Cr pairs at 3.75 Å, none of the Ta–Ta pairs at 3.75 Å and all of the Cr–Ta pairs at 6.44 Å (0.3 μB on Ta)", "energy_meV_per_magnetic_atom": 0.7}, {"order": "the ground state's order", "energy_meV_per_magnetic_atom": 6.7}]}, "structure": {"cell": {"a": 14.792, "b": 3.736, "c": 18.824, "beta": 109.85}, "sites": [["Cr", "4i", 0.0015, 0, 0.755], ["Ta", "4i", 0.3116, 0, 0.5698], ["Ta", "4i", 0.3375, 0, 0.0879], ["Te", "4i", 0.02, 0, 0.9038], ["Te", "4i", 0.0351, 0, 0.3963], ["Te", "4i", 0.3085, 0, 0.9301], ["Te", "4i", 0.3251, 0, 0.4267], ["Te", "4i", 0.3608, 0, 0.2371], ["Te", "4i", 0.3613, 0, 0.7314]], "relaxed_in": "r²SCAN+rVV10", "starting_structure": "a calculated one from the Alexandria database"}, "ground_state": {"method": "r²SCAN+rVV10", "program": "dft", "energy_above_hull_meV_per_atom": 27}, "notes_on_the_results": {"notes": ["By their coarse meshes of k-points, the list's energies can be several meV off.", "The crystal's relaxation began in space group C2/m with 9 atoms in the primitive cell, and didn't keep that symmetry.", "The magnetic order is undecided, since the lowest states are too close to rank with confidence. One of them has a net moment of 3.1 μB per formula unit, and the values are for another. Spins are parallel out to 8.68 Å, and opposed in all of the Cr–Cr pairs at 9.24 Å and in none at 9.28 Å.", "This is the lowest state found from 12 collinear starts. The list's distances and energies, per magnetic atom, are from rougher runs with fewer k-points, on the structure to which parallel spins first relaxed. With the two compared states relaxed and with the full k-points, this state lies 0.6 meV per magnetic atom below parallel spins. The list leaves out further states, from +14.9 up. The atoms that count as magnetic here are all of the Cr and half of the Ta.", "Parallel spins gain 12.3 meV per magnetic atom by a distortion that changes the crystal's symmetry, to which an opposed order led, and the comparison allows for that."]}}